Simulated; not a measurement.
{"formula": "Sr4Pd2Ag", "space_group": "Cm", "property": "orbital make-up of the electronic states", "method": {"name": "r²SCAN, with Löwdin's projections of the states", "program": "our DFT code", "known_error": "In our tests on 61 crystals, our DFT code and VASP agreed within 0.05 eV on a centre and 1 point on a share nine times in ten, but another choice of orbitals often changes a share by 10 to 60% of itself, and typically moves a centre by 0.1 eV, or by 0.3 for an early metal's d and 0.7 for a metal's p."}, "notes": ["Our DFT code projects the states on free atoms' orbitals, made orthogonal by Löwdin's method, and our own script averages over energy, so counts and shares are approximate.", "A shell's centre is the mean energy of the middle 80% of its filled states, over all its element's atoms, and its marks are the means around their 10% and 90% points. Its count includes its share of the bonds, so a formally empty shell has one too.", "Energies are from the Fermi level, and states are counted down to −12 eV. A shell may have gaps between its marks, so its centre is a mean and needn't be a level. Weight in a distant band can pull a mark far out, and the centre too.", "Densities of states are of both spins, and are converged to about 5%, except beside narrow peaks and in dips. Those at the Fermi level are averaged over about 0.1 eV, so beside a steep edge they take in its tail.", "The rest of the states lies in shells that aren't named, such as most elements' outer s, or in no orbital, as between the atoms. Most metals' empty p shells aren't projected on, so their neighbours' counts and shares take in part of that weight.", "The empty d shell of Sr is projected on for the shares, and not for the counts.", "The d shell of Sr is wide enough to take in part of the neighbours' states, so its weight at the Fermi level can be too high."], "structure": {"cell": {"a": 12.378, "b": 9.363, "c": 8.331, "beta": 109.02}, "sites": [["Sr", "2a", 0, 0, 0], ["Sr", "2a", 0.0075, 0, 0.517], ["Sr", "2a", 0.489, 0, 0.9981], ["Sr", "2a", 0.499, 0, 0.5111], ["Sr", "4b", 0.2205, 0.2398, 0.8658], ["Sr", "4b", 0.2383, 0.2366, 0.3721], ["Pd", "2a", 0.2761, 0, 0.1419], ["Pd", "2a", 0.2888, 0, 0.6499], ["Pd", "4b", 0.4363, 0.2513, 0.7228], ["Ag", "2a", 0.7819, 0, 0.1481], ["Ag", "2a", 0.7903, 0, 0.6492]], "relaxed_in": "r²SCAN", "starting_structure": "a calculated one from the Alexandria database"}, "values": {"filled_shells": {"Pd 4d": {"electrons_per_atom": 9.7, "centre_eV": -2.69, "lower_mark_eV": -3.3, "upper_mark_eV": -2.1}, "Ag 4d": {"electrons_per_atom": 9.9, "centre_eV": -5.08, "lower_mark_eV": -5.2, "upper_mark_eV": -5.0}}, "states_at_the_fermi_level_per_eV_per_atom": 0.38, "mean_states_per_eV_per_atom_in_ranges_from_the_fermi_level": {"−1.5 to 0 eV": 0.42, "−0.3 to 0 eV": 0.34, "0 to 0.3 eV": 0.5, "0 to 1.5 eV": 0.75}, "shares_at_the_fermi_level_percent": {"Sr 4d": 61, "Pd 4d": 4, "Ag 4d": 1, "the rest": 34}, "states_at_the_fermi_level_per_eV_per_atom_of_its_element": {"Sr 4d": 0.41, "Pd 4d": 0.06, "Ag 4d": 0.016}}, "ground_state": {"method": "r²SCAN", "program": "our DFT code", "energy_above_hull_meV_per_atom": 29, "magnetic_order": "none"}, "notes_on_the_results": {"notes": ["Within 1.5 eV of the Fermi level the density of states, per eV and atom and averaged over about 0.1 eV, is highest (1.12) at +1.40 eV. Within 1.5 eV of the Fermi level it is lowest (0.33) at −0.15 eV."]}, "run_times": {"this_property": ["Our DFT code, r²SCAN single point with density of states, 2 runs (14 atoms, 5×5×5 k-mesh, 9×9×9 k-mesh for the density of states): 2.6 to 2.8 min each on 16 vCPUs (AMD EPYC).", "Of these, the runs added for the analysis of the shells (methods run: r²SCAN) used 45 vCPU-minutes.", "Of these, the runs added for the analysis of the Fermi level (methods run: r²SCAN) used 42 vCPU-minutes.", "A calculation may also rest on runs that weren't added for it."]}}